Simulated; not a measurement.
{"formula": "MgZnS2", "space_group": "I-42d", "property": "phonon spectrum", "method": {"name": "harmonic phonons by finite displacements in r²SCAN", "program": "The DFT code for the forces and phonopy 4.13 for the interpolation, with our own scripts for the force constants and sums", "known_error": "In our tests of r²SCAN on insulators without moments, the highest optical frequency at Γ, without any longitudinal shift, was typically 1.3% from the measured one (91 crystals) and the entropy at 298 K 1.2% (62), with nine in ten within about 6 and 4%, but one soft polar mode was 30% too low."}, "notes": ["The force constants are from frozen waves at 4 distinct wavevectors, on a superlattice that is at least 11 Å across.", "The LO–TO splitting is from Born charges and ε∞ found by perturbation theory with r²SCAN.", "The optical frequencies at Γ are without the shift of the longitudinal modes.", "The sums over the modes are given whether or not the crystal survives to each temperature, and leave out anharmonicity and thermal expansion.", "An instability between the calculated wavevectors could be missed, as could a weak one to a uniform strain.", "The Debye temperature is that of a Debye spectrum with the same mean frequency, and can lie far from the usual one, which rests on the sound waves.", "The dispersion's lines are in the reciprocal axes of the conventional cell, and run from Γ up to the wave that doubles the primitive cell. A point with * is interpolated, which is least sure for the lowest branches, and can make a real mode imaginary. At ζ = 0 the longitudinal modes have their shift for that direction.", "Wavevectors q are in the reciprocal axes of the conventional cell.", "The remaining notes are on the crystal's structure and ground state.", "The gap in r²SCAN is typically 20 to 30% too narrow, by our tests."], "structure": {"cell": {"a": 5.538, "c": 11.008}, "sites": [["Mg", "4a", 0, 0, 0], ["Zn", "4b", 0, 0, 0.5], ["S", "8d", 0.2652, 0.25, 0.125]], "relaxed_in": "r²SCAN", "starting_structure": "a calculated one from the Alexandria database"}, "values": {"has_imaginary_modes": false, "highest_frequency_cm-1": 408, "optical_frequencies_at_gamma_cm-1": [103, 103, 123, 125, 146, 146, 230, 230, 266, 282, 288, 289, 289, 291, 310, 336, 336, 347, 347, 351, 356], "highest_longitudinal_frequency_at_gamma_cm-1": 408, "frequencies_at_zone_boundary_cm-1": {"q = (1/2, 0, 1/2)": [72, 87, 92, 96, 110, 115, 144, 144, 160, 195, 227, 235, 282, 283, 293, 296, 301, 308, 336, 338, 353, 359, 364, 391], "q = (1/2, 1/2, 0)": [74, 74, 76, 76, 88, 88, 132, 132, 197, 197, 238, 238, 283, 283, 294, 294, 315, 315, 344, 344, 347, 347, 361, 361], "q = (0, 0, 1)": [79, 79, 88, 88, 105, 105, 113, 113, 166, 166, 248, 248, 287, 287, 304, 304, 310, 310, 344, 344, 346, 346, 380, 380]}, "dispersion_cm-1": {"(ζ, 0, 0)": {"ζ = 0": [0, 0, 0, 103, 103, 123, 125, 146, 147, 230, 234, 266, 282, 288, 289, 291, 302, 310, 336, 342, 347, 351, 356, 408], "ζ = 1/4*": [47, 51, 76, 103, 111, 114, 117, 145, 150, 225, 228, 257, 277, 285, 290, 295, 302, 308, 338, 340, 348, 355, 356, 403], "ζ = 1/2*": [78, 79, 86, 93, 118, 119, 139, 140, 160, 205, 213, 244, 276, 288, 291, 293, 305, 306, 335, 340, 354, 360, 363, 391], "ζ = 3/4*": [78, 83, 87, 102, 104, 117, 122, 124, 174, 175, 228, 246, 284, 289, 297, 300, 304, 307, 341, 346, 349, 360, 371, 378], "ζ = 1": [79, 79, 88, 88, 105, 105, 113, 113, 166, 166, 248, 248, 287, 287, 304, 304, 310, 310, 344, 344, 346, 346, 380, 380]}, "(ζ, ζ, 0)": {"ζ = 0": [0, 0, 0, 103, 103, 123, 125, 146, 147, 230, 234, 266, 282, 288, 289, 291, 302, 310, 336, 342, 347, 351, 356, 408], "ζ = 1/8*": [27, 40, 59, 103, 109, 116, 120, 145, 148, 227, 232, 260, 279, 288, 289, 292, 305, 309, 341, 342, 346, 348, 355, 406], "ζ = 1/4*": [49, 73, 99, 100, 102, 112, 112, 144, 149, 221, 230, 247, 283, 284, 291, 295, 306, 310, 342, 344, 346, 348, 355, 396], "ζ = 3/8*": [67, 78, 85, 90, 93, 99, 118, 142, 169, 215, 234, 238, 280, 292, 292, 294, 306, 314, 342, 343, 347, 348, 356, 378], "ζ = 1/2": [74, 74, 76, 76, 88, 88, 132, 132, 197, 197, 238, 238, 283, 283, 294, 294, 315, 315, 344, 344, 347, 347, 361, 361]}, "(0, 0, ζ)": {"ζ = 0": [0, 0, 0, 103, 103, 123, 127, 146, 146, 230, 230, 266, 282, 288, 289, 289, 310, 323, 336, 336, 347, 347, 356, 399], "ζ = 1/4*": [25, 25, 41, 102, 102, 121, 126, 141, 141, 233, 233, 252, 289, 289, 289, 289, 312, 322, 337, 337, 347, 347, 358, 398], "ζ = 1/2*": [48, 48, 78, 98, 98, 116, 125, 130, 130, 226, 240, 240, 289, 289, 292, 297, 312, 319, 338, 338, 348, 348, 364, 394], "ζ = 3/4*": [68, 68, 93, 93, 100, 109, 119, 119, 136, 197, 246, 246, 287, 287, 298, 303, 310, 315, 342, 342, 347, 347, 372, 388], "ζ = 1": [79, 79, 88, 88, 105, 105, 113, 113, 166, 166, 248, 248, 287, 287, 304, 304, 310, 310, 344, 344, 346, 346, 380, 380]}}, "density_of_states": {"bin_width_cm-1": 25, "percent_of_modes": [0, 1, 5, 11, 11, 7, 2, 2, 4, 7, 0, 16, 9, 11, 10, 3, 0]}, "mean_frequency_cm-1": 231, "mean_frequency_by_element_cm-1": {"Mg": 264, "Zn": 146, "S": 257}, "debye_temperature_of_the_mean_frequency_K": 443, "widest_gap_cm-1": 12, "branch_groups": [{"branches": 12, "range_cm-1": [0, 266], "kinetic_energy_percent": {"Zn": 43, "S": 35, "Mg": 22}}, {"branches": 6, "range_cm-1": [275, 323], "kinetic_energy_percent": {"S": 83, "Zn": 13}}, {"branches": 6, "range_cm-1": [335, 408], "kinetic_energy_percent": {"Mg": 52, "S": 47}}], "zero_point_energy_meV_per_atom": 42.9, "vibrational_free_energy_meV_per_atom": {"50 K": 43, "100 K": 40, "200 K": 26, "298 K": 2, "600 K": -111, "1000 K": -320}, "vibrational_entropy_J_per_K_mol_atoms": {"50 K": 2.4, "100 K": 8.0, "200 K": 18.9, "298 K": 27.3, "600 K": 43.6, "1000 K": 56.1}, "isochoric_heat_capacity_J_per_K_mol_atoms": {"50 K": 5.0, "100 K": 11.7, "200 K": 19.4, "298 K": 22.1, "600 K": 24.2, "1000 K": 24.7}, "isochoric_specific_heat_at_298_K_J_per_g_K": 0.576, "mean_on_site_force_constant_N_per_m": {"Mg": 116, "Zn": 107, "S": 141}, "rms_displacement_along_one_axis_at_298_K_Å": {"Mg": 0.107, "Zn": 0.107, "S": 0.097}, "rms_displacement_along_one_axis_at_0_K_Å": {"Mg": 0.059, "Zn": 0.048, "S": 0.052}, "rms_displacement_by_axis_at_298_K_Å": {"Mg": {"c": 0.108, "perpendicular to c": 0.106}, "Zn": {"c": 0.105, "perpendicular to c": 0.108}, "S": {"c": 0.097, "perpendicular to c": 0.097}}}, "ground_state": {"method": "r²SCAN", "program": "dft", "energy_above_hull_meV_per_atom": 27, "magnetic_order": "none"}, "notes_on_the_results": {"notes": ["The zone's boundary is listed only where a wave doubles the cell. The softest mode there has 69% of its kinetic energy on Zn and 27% on S. Zn moves furthest."]}, "run_times": {"this_property": ["r²SCAN single point, 9 runs (8 atoms, 128 k-points): 10 to 28 s each on 4 vCPUs (AMD EPYC), summing to 3.5 min.", "r²SCAN single point, 23 runs (16 atoms, 64 k-points): 8 to 17 s each on 16 vCPUs, summing to 4.2 min.", "r²SCAN DFPT permittivity and Born charges with their ground state (8 atoms, 75 k-points, further k-points of its own for the field's response): 20 s on 4 vCPUs (AMD EPYC).", "phonopy, phonon spectrum and thermal properties from given force constants (8 atoms): 2 s on 4 vCPUs (Intel Xeon).", "phonopy, phonon density of states from given force constants (8 atoms): 2 s on 4 vCPUs (Intel Xeon).", "phonopy, phonon dispersion from given force constants (8 atoms): 1 s on 4 vCPUs (Intel Xeon).", "Together these used 82 vCPU-minutes."]}}